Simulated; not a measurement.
{"formula": "BaCe(PO4)2", "space_group": "C2", "property": "spin–orbit splittings at the band edges", "method": {"name": "r²SCAN with spin–orbit coupling", "program": "dft", "known_error": "In our tests on 11 semiconductors with no atom heavier than tellurium, r²SCAN's split-off energies were typically 5% under the measured ones (in Carrier and Wei, arXiv:cond-mat/0403409), while its gaps are usually too narrow, and its spin splittings have had only one test against measurement (Sakano et al., arXiv:1205.3005)."}, "notes": ["The bands, and so the gap, were made self-consistent with spin–orbit coupling, with no atom moved.", "Coordinates of k are in the reciprocal axes of the conventional cell.", "The remaining notes are on the crystal's structure and ground state.", "The gap in r²SCAN is typically 20 to 30% too narrow, by our tests."], "caution": "The crystal's structure or ground state is in some doubt; see the notes after the results.", "values": {"r²SCAN_gap_without_the_coupling_eV": 1.66, "r²SCAN_gap_with_the_coupling_eV": 1.53, "valence_top_at": "near k = (0.99, 0, −0.03)", "conduction_bottom_at": "near k = (0.37, 0.01, −0.38)", "valence_spin_splitting_meV": 1, "valence_spin_splitting_coefficient_α_eV_Å": "under 0.05", "conduction_spin_splitting_meV": 75}, "structure": {"cell": {"a": 7.848, "b": 5.114, "c": 8.514, "beta": 92.97}, "sites": [["Ba", "2a", 0, 0, 0], ["Ce", "2b", 0, 0.0455, 0.5], ["P", "4c", 0.1091, 0.4838, 0.2708], ["O", "4c", 0.0496, 0.304, 0.7181], ["O", "4c", 0.0596, 0.7714, 0.299], ["O", "4c", 0.1801, 0.4546, 0.1098], ["O", "4c", 0.2272, 0.3864, 0.4109]], "relaxed_in": "r²SCAN", "starting_structure": "a calculated one from the Alexandria database"}, "ground_state": {"method": "r²SCAN", "program": "dft", "energy_above_hull_meV_per_atom": 23, "magnetic_order": "none"}, "notes_on_the_results": {"notes": ["Without the coupling, the conduction edge at Γ has three levels within 182 meV. With it, the second pair of levels there lies 129 meV higher than the first, and the third 237 meV higher. The closest fit to one threefold level has a split-off energy of 128 meV. That doesn't count as a value, since they may be unrelated f levels of Ce.", "Without the coupling, the valence edge isn't a threefold level that lies clear of the other bands, so it gets no split-off energy.", "Spins at the valence edge: the band's two branches lie 1.4 meV apart. The edge lies 0.025 Å⁻¹ from the zone-boundary point k = (1, 0, 0), where time reversal makes them meet, and under 1 meV higher than the band there. Near that point they have no splitting that is linear in k, or one with a coefficient under 0.05 eV Å. The fit gives about 0.042, which is too small to be resolved here.", "Spins at the conduction edge: the band's two branches lie 75 meV apart, with their spins along [0 0 1]. The edge is a valley away from the k-points at which time reversal makes them meet, so it has no linear coefficient. Of such points the band comes nearest to the edge at the zone-boundary point k = (0, 0, 0.5), 30 meV higher, near which its branches part by 2αk, with α of 0.19 eV Å roughly along [1 0 0] and next to nothing across it.", "The remaining notes are on the crystal's structure and ground state.", "The crystal lies 23 meV per atom above another structure of this formula, one built by analogy with a form of BaThP₂O₈, in space group C2/c."]}, "run_times": {"this_property": ["r²SCAN+SOC single point with band energies (12 atoms, 64 k-points, with a search for the band edges over many further k-points): 59 s on 16 vCPUs (Intel Xeon)."]}}